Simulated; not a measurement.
{"formula": "Co2RhAl3", "space_group": "P4/mmm", "property": "magnetic ground state among collinear orders", "method": {"name": "r²SCAN", "program": "dft", "known_error": "On metals of V to Ni other than oxides and halides in our tests, it told rightly whether a magnet has a net moment or is an antiferromagnet in 82 of 96, made strong magnets' net moments 14% too large on average, and gave moments to 13 of 22 that have no magnetic order. Its competing phases and elements may have used any of our builds. Put on one zero, their energies agreed within 0.13 meV per atom in nine of ten, but about one magnetic run in fifty ended in another state."}, "notes": ["The moments are spins alone, and a site's is that within a sphere whose radius is about 0.4 of its atom's shortest bond.", "r²SCAN puts the magnetic metals Cr, Fe and Co too low in energy beside many of their compounds, so one that has been made can seem unstable, most of all where that element is among its competing phases.", "Plain r²SCAN's moments in the antiferromagnetic metals that we tested were about right where the measured ones are large, but 1 to 2 μB too high where those are about 2 μB or less. Plain r²SCAN also gives moments, small or large, to many metals that have no magnetic order."], "caution": "Some of these results are doubtful; see the notes after them.", "structure": {"cell": {"a": 2.901, "c": 8.567}, "sites": [["Co", "2g", 0, 0, 0.3388], ["Rh", "1a", 0, 0, 0], ["Al", "1d", 0.5, 0.5, 0.5], ["Al", "2h", 0.5, 0.5, 0.1791]], "relaxed_in": "r²SCAN", "starting_structure": "a calculated one from the Alexandria database"}, "values": {"magnetic_order": "antiferromagnetic", "kind_of_order_is_decided_in_this_method": true, "net_moment_μB_per_formula_unit": 0.0, "site_moments_μB": {"Co": [0.63, -0.63]}, "list_of_orders": [{"order": "the ground state's order (spins opposed in all of the Co–Co pairs at 2.77 Å, none at 2.90 Å and 1/5 at 5.79 Å)", "energy_meV_per_magnetic_atom": -20}, {"order": "spins opposed in all of the Co–Co pairs at 2.77 Å, none at 2.90 Å and none at 5.79 Å", "energy_meV_per_magnetic_atom": -19.6}, {"order": "spins opposed in none of the Co–Co pairs at 2.77 Å, half at 2.90 Å and none at 5.79 Å", "energy_meV_per_magnetic_atom": -8.2}, {"order": "spins opposed in all of the Co–Co pairs at 2.77 Å, half at 2.90 Å and 1/5 at 5.79 Å", "energy_meV_per_magnetic_atom": -5.1}, {"order": "parallel spins (0.5 μB on Co)", "energy_meV_per_magnetic_atom": 0}]}, "ground_state": {"method": "r²SCAN", "program": "dft", "energy_above_hull_meV_per_atom": 8}, "notes_on_the_results": {"notes": ["By their coarse meshes of k-points, the list's energies can be several meV off.", "Spins are opposed in all of the Co–Co pairs at 2.76 Å and in none at 2.90 Å. The spins form alternating (001) layers, 2.8 to 5.8 Å apart.", "This is the lowest state found from 15 collinear starts. The list's distances and energies, per Co, are from rougher runs with fewer k-points, on the structure relaxed from parallel spins. With the two compared states relaxed and with the full k-points, this state lies 18.4 meV per Co below parallel spins. The list leaves out further states, from −4.3 up."]}}